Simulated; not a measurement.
{"material": "amorphous Si₇₉N₁₆H₅ at 2.418 g/cm³", "nominal_atomic_percent": {"H": 5.0, "N": 16.0, "Si": 79.0}, "how_its_cells_were_made": "Learned potentials (NEPs) cooled 6 melts of about 105 atoms (starting temperature 2800 to 3200 K) at 6.5 to 390 K/ps, at the stated density. Of several coolings of each, the amorphous one of lowest energy was annealed by the learned potential PET-MAD. The amorphous ones were 6 from NEP89. VASP, in r²SCAN+rVV10 without spin, then relaxed each glass's atoms at 0 K. Springs hindered gas molecules from forming while it was hot. The density is an input. So fast a quench leaves far more dangling bonds than a real film has, and the composition may really crystallise or unmix.", "cell": "Number 4 of 6. One cell's values scatter about the glass's.", "atoms_in_the_cell": {"H": 5, "N": 17, "Si": 83}, "structure": {"method": "A learned potential's quench, last relaxed in r²SCAN+rVV10 by our DFT code.", "cubic_cell_side_angstrom": 12.091, "positions_angstrom": {"H": [[10.28, 9.73, 3.05], [7.07, 6.38, 7.17], [7.32, 10.16, 9.02], [6.99, 11.95, 9.29], [9.29, 9.47, 9.16]], "N": [[2.7, 7.54, 8.29], [4.53, 0.86, 1.67], [10.13, 6.96, 9.78], [2.2, 2.42, 2.46], [3.74, 3.03, 0.17], [10.11, 7.68, 7.2], [11.01, 5.07, 7.85], [3.78, 9.27, 12.05], [11.98, 4.93, 10.43], [0.38, 6.48, 4.33], [5.11, 11.52, 11.16], [7.11, 11.93, 1.37], [10.07, 11.94, 4.33], [7.48, 7.8, 9.88], [2.77, 10.23, 9.65], [4.94, 9.13, 9.36], [3.51, 9.66, 6.88]], "Si": [[4.46, 3.08, 5.0], [9.12, 8.29, 10.22], [0.4, 5.11, 8.78], [7.03, 8.34, 0.89], [5.08, 6.77, 5.97], [7.87, 1.67, 6.29], [5.01, 9.48, 1.2], [2.31, 10.59, 6.04], [9.97, 8.18, 5.55], [0.6, 0.87, 8.91], [8.68, 2.7, 10.38], [0.16, 9.57, 5.63], [6.58, 8.89, 8.86], [11.52, 10.23, 11.24], [8.17, 3.96, 5.56], [10.51, 4.14, 4.82], [7.29, 0.76, 2.89], [6.05, 4.8, 4.93], [2.59, 4.3, 6.25], [1.66, 9.29, 2.36], [9.21, 9.2, 0.34], [11.27, 6.41, 11.03], [9.75, 7.49, 2.12], [7.8, 5.15, 7.62], [2.24, 0.49, 7.21], [6.42, 8.68, 6.53], [0.59, 11.43, 2.13], [4.21, 10.1, 10.63], [7.59, 7.67, 3.03], [1.28, 7.95, 4.26], [3.56, 7.39, 4.29], [0.62, 8.24, 10.94], [5.41, 3.6, 0.02], [12.01, 4.31, 1.52], [2.73, 4.11, 11.31], [3.51, 6.14, 7.6], [4.95, 1.17, 3.39], [5.02, 5.78, 11.19], [4.98, 10.56, 6.47], [9.82, 6.26, 8.19], [8.36, 11.86, 4.73], [9.64, 1.34, 12.03], [0.86, 4.83, 4.75], [10.38, 11.2, 2.74], [1.99, 4.16, 2.78], [10.82, 10.31, 9.08], [8.84, 2.37, 2.0], [3.88, 9.4, 3.18], [1.07, 7.36, 8.82], [8.76, 11.46, 0.88], [10.24, 5.67, 0.83], [6.41, 2.51, 10.35], [11.56, 8.61, 7.67], [1.2, 3.1, 7.81], [6.27, 5.67, 2.84], [0.9, 1.42, 5.54], [2.36, 8.33, 0.31], [1.51, 0.27, 0.16], [10.74, 6.56, 4.07], [8.0, 9.28, 4.9], [4.03, 11.31, 4.48], [11.31, 11.83, 5.57], [5.71, 0.4, 9.83], [1.42, 11.17, 10.23], [5.47, 11.69, 0.82], [3.12, 1.72, 1.11], [0.45, 3.64, 11.45], [3.84, 5.76, 2.57], [8.46, 4.82, 11.65], [5.99, 3.75, 8.45], [10.99, 3.51, 7.05], [7.08, 6.73, 11.23], [0.92, 1.47, 3.23], [5.64, 2.14, 6.79], [11.86, 1.45, 11.21], [10.69, 0.15, 7.84], [3.43, 9.09, 8.48], [10.96, 2.78, 2.97], [4.55, 0.39, 7.79], [9.38, 2.07, 8.09], [3.16, 6.17, 0.39], [7.24, 4.05, 1.43], [4.08, 4.77, 9.35]]}}, "density": {"method": "It's an input.", "g_per_cm3": 2.42}, "pressure": {"method": "The static pressure at that density, in r²SCAN+rVV10 by our DFT code.", "known_error": "It was within 1.5 GPa of VASP's in 19 films. It depends on the quench, and isn't a prediction of a deposited film's stress.", "gpa": 0.3}, "thermal_conductivity": {"method": "Calculated by the harmonic theory of Allen and Feldman, in r²SCAN+rVV10 without spin, by our plane-wave PAW DFT code. That relaxed the cell's atoms again at its volume, to 0.003 eV/Å, and found its force constants by perturbation theory, at 500 eV and the k-point (¼, ¼, ¼). They were interpolated to 4×4×4 wavevectors. The long-ranged forces of the Born charges are left out in this cell, where the filled and empty levels at that k-point, which may be a defect's, lie within 0.5 eV, and the levels there are smeared by 0.05 eV. A mode's diffusivity sums its couplings to the others by the heat flux, and we gave that sum's delta function a Gaussian's standard deviation of 1.2 meV, which is four spacings of the lower half of the modes. The modes have Bose–Einstein statistics, and the structure is frozen at every temperature. Anharmonicity, the long free paths of sound waves, any electrons' heat and a film's interfaces are left out.", "known_error": "It failed its check, and can read far too low. For 17 films of silicon nitride, silicon and carbon at room temperature, it gave a median 0.7 of the measured value, and 0.4 to 1.0 for eight in ten. It told them apart no better than one constant does. Hydrogenated silicon came out at a third of the measured value, and a bulk diamond-like carbon at under a tenth. Three carbon films read 0.8 to 1.5 at room temperature, and 0.4 to 0.9 at 100 K.", "cautions": ["Some of these results are doubtful; see the notes after them."], "at_300_k_w_per_m_k": 0.747, "along_x_y_and_z_at_300_k_w_per_m_k": [0.784, 0.717, 0.74], "by_temperature_w_per_m_k": {"100 K": 0.43, "150 K": 0.579, "200 K": 0.664, "250 K": 0.715, "300 K": 0.747, "400 K": 0.783, "500 K": 0.801, "600 K": 0.811}, "notes_on_the_results": {"cautions": ["In this cell, halving or doubling the Gaussian changes the value at 100 K by 12%."]}}, "run_times": ["r²SCAN+rVV10 relaxation, perturbation theory and Allen–Feldman sums in our DFT code (105 atoms): 805 s on 16 vCPUs (AMD EPYC)."]}